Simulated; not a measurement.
{"formula": "BaCa2Y6O12", "space_group": "P-6", "property": "Seebeck coefficient against doping and temperature", "of": {"carriers": "electrons"}, "method": {"name": "Boltzmann equation at a constant relaxation time, on r²SCAN's bands with spin–orbit coupling", "program": "The DFT code and BoltzTraP2 26.3.1", "known_error": "In our only tests with gaps over 1 eV in r²SCAN, on three oxides and TiCoSb, whose gaps reach 2.2 eV, it fell short of all 14 measured coefficients, typically by a third. Our checks add no k-points between the lines that a note describes, so a value can occasionally be off by several times what they show, above all where many bands cross near an edge, as in a supercell."}, "notes": ["Each mass is that of one parabolic band with as many electrons and the same conductivity or Seebeck coefficient.", "While one sign of carrier conducts, the coefficient depends on how the relaxation time changes with energy, and not on its length. The second set of values has scattering in proportion to the density of states, which in doped crystals missed measurements by more, nearly always falling short, and sometimes had the wrong sign.", "The highest power factor is sought among the dopings of 10¹⁷ to 10²¹ per cm³ that give the coefficient the carriers' own sign, and leave the Fermi level within 0.5 eV of the gap.", "Doping only moves the Fermi level in the static crystal's bands, which is crude at 10²¹ per cm³. Phonon drag and polarons are left out, and whether the crystal can be so doped or so heated isn't calculated.", "The remaining notes are on the crystal's structure and ground state.", "The gap in r²SCAN is typically 20 to 30% too narrow, by our tests."], "caution": "Some of these results are doubtful; see the notes after them.", "values": {"net_doping_per_cm3": [1e+18, 1e+19, 1e+20, 1e+21], "seebeck_coefficient_microvolt_per_K": {"300 K": [-544, -348, -169, -13], "600 K": [-620, -422, -226, -27], "900 K": [-648, -450, -251, -41]}, "seebeck_coefficient_with_scattering_by_density_of_states_microvolt_per_K": {"300 K": [-484, -291, -137, -25], "600 K": [-618, -422, -239, -49], "900 K": [-672, -474, -280, -67]}, "seebeck_coefficient_by_axis_microvolt_per_K": {"a": {"300 K": [-486, -288, -95, 7], "600 K": [-538, -340, -139, 17], "900 K": [-564, -366, -164, 17]}, "c": {"300 K": [-552, -357, -177, -13], "600 K": [-626, -428, -231, -27], "900 K": [-653, -454, -254, -41]}}, "conductivity_over_relaxation_time_1e18_per_ohm_m_s": {"300 K": [0.037, 0.37, 3.6, 32], "600 K": [0.035, 0.35, 3.5, 32], "900 K": [0.034, 0.34, 3.4, 32]}, "conductivity_over_relaxation_time_by_axis_1e18_per_ohm_m_s": {"a": {"300 K": [0.007, 0.068, 0.5, 0.39], "600 K": [0.0037, 0.036, 0.29, 0.4], "900 K": [0.0024, 0.024, 0.2, 0.41]}, "c": {"300 K": [0.098, 0.98, 9.8, 95], "600 K": [0.098, 0.98, 9.8, 95], "900 K": [0.097, 0.97, 9.7, 94]}}, "fermi_level_above_the_conduction_band_bottom_eV": {"300 K": [-0.09, -0.03, 0.04, 0.34], "600 K": [-0.25, -0.13, 0.0, 0.34], "900 K": [-0.42, -0.23, -0.04, 0.35]}, "conductivity_mass_in_electron_masses": {"300 K": [0.75, 0.76, 0.78, 0.88], "600 K": [0.8, 0.81, 0.82, 0.89], "900 K": [0.83, 0.83, 0.83, 0.89]}, "seebeck_mass_in_electron_masses": {"300 K": [1.5, 1.5, 1.6, 0.43], "600 K": [1.3, 1.3, 1.3, 0.45], "900 K": [1.1, 1.1, 1.1, 0.46]}, "highest_power_factor_over_relaxation_time_1e10_W_per_m_K2_s": {"300 K": 11, "600 K": 19, "900 K": 24}, "doping_at_that_power_factor_per_cm3": {"300 K": 1e+20, "600 K": 2e+20, "900 K": 2e+20}, "seebeck_coefficient_at_that_power_factor_microvolt_per_K": {"300 K": -143, "600 K": -173, "900 K": -183}, "gap_of_these_bands_eV": 3.6}, "structure": {"cell": {"a": 10.207, "c": 3.379}, "sites": [["Ba", "1a", 0, 0, 0], ["Ca", "1c", "1/3", "2/3", 0], ["Ca", "1f", "2/3", "1/3", 0.5], ["Y", "3j", 0.0008, 0.3481, 0], ["Y", "3k", 0.3471, 0.3467, 0.5], ["O", "3j", 0.1125, 0.8051, 0], ["O", "3j", 0.5288, 0.3922, 0], ["O", "3k", 0.1315, 0.5261, 0.5], ["O", "3k", 0.2777, 0.0985, 0.5]], "relaxed_in": "r²SCAN", "starting_structure": "a calculated one from the Materials Project"}, "ground_state": {"method": "r²SCAN", "program": "dft", "energy_above_hull_meV_per_atom": 39, "magnetic_order": "none"}, "notes_on_the_results": {"notes": ["The bands have a gap of 3.60 eV, against a gap of 3.61 eV without spin–orbit coupling.", "Within 0.3 eV of their bottom, the conduction bands have minima at Γ (one valley).", "The sums count the calculated bands' states within 1.2 eV of the band edges, with BoltzTraP2's limit on the Fermi function's argument (fd._FD_XMAX) set to 60. For the second set, our script finds the mean squared velocity at each energy in bins of 0.005 meV, on up to eight randomly shifted k-meshes.", "BoltzTraP2 interpolated the bands from 310 k-points that symmetry leaves distinct, and misses further points near the edges by about 1 meV. The crystal's lattice planes lie up to 8.8 Å apart, so each k-point near a band edge was put on a line of 16 across the zone, at right angles to those planes. As a check, the sums were repeated with lines of half as many, with other random shifts. That changes the given tables of Seebeck coefficients and conductivities by 1% or less, with a coefficient's size taken as at least 86 μV/K and at most 500.", "The values without an axis are for grains of all orientations side by side. It can conduct under 5% as well in the plane of a and b as it does at best, so the coefficient there is of little use."]}, "run_times": {"this_property": ["r²SCAN+SOC single point with band energies, 3 runs (21 atoms, 63 k-points): from 41 s (bands at 24 k-points) to 3.0 min (bands at 104 k-points) on 16 vCPUs (Intel Xeon), summing to 5.4 min.", "r²SCAN+SOC single point with band energies (21 atoms, 63 k-points, bands at 148 k-points): 5.0 min on 16 vCPUs (Intel Xeon).", "BoltzTraP2, band interpolation and Boltzmann transport, 2 runs (21 atoms, 38 bands): 43 s (310 irreducible k-points) and 44 s (218 irreducible k-points) on 4 vCPUs (AMD EPYC).", "BoltzTraP2, band interpolation and search for valleys (21 atoms, 38 bands, 168 irreducible k-points): 3 s on 4 vCPUs (AMD EPYC).", "Together these used 2.9 vCPU-hours."]}}